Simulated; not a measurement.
{"material": "amorphous La₈₀Zr₁₃Hf₇ oxide", "nominal_atomic_percent": {"Hf": 2.69, "La": 30.77, "O": 61.54, "Zr": 5.0}, "how_its_cells_were_made": "The learned potential PET-MAD-S 1.6 cooled 6 melts of about 100 atoms (starting temperature 3700 to 4100 K) at 86 to 270 K/ps, with its pressure corrected to DFT's, to 45% of their starting temperature, and then to 300 K in a few ps. VASP, in r²SCAN+rVV10 without spin, then relaxed each glass's atoms and volume at 0 K. Springs kept the hot anions from pairing. So fast a quench leaves more disorder than a real glass has, and the composition may really crystallise or unmix.", "cell": "Number 4 of 6. One cell's values scatter about the glass's.", "atoms_in_the_cell": {"Hf": 3, "La": 30, "O": 61, "Zr": 5}, "structure": {"method": "A learned potential's quench, last relaxed in r²SCAN+rVV10 by our DFT code.", "cubic_cell_side_angstrom": 11.809, "positions_angstrom": {"Hf": [[4.59, 0.73, 11.43], [0.21, 11.42, 3.8], [1.9, 0.38, 8.73]], "La": [[11.09, 9.03, 10.26], [1.63, 10.9, 0.43], [1.85, 9.06, 7.29], [3.3, 10.71, 4.19], [7.42, 10.79, 10.47], [2.54, 5.48, 7.98], [7.91, 1.65, 7.83], [4.89, 4.94, 11.69], [5.05, 11.01, 7.5], [6.79, 5.48, 8.54], [5.04, 4.55, 4.99], [8.08, 7.32, 11.74], [10.96, 3.79, 8.45], [6.6, 1.2, 4.25], [4.25, 8.55, 10.38], [9.87, 2.34, 3.99], [7.6, 5.36, 2.72], [9.29, 11.66, 1.57], [7.84, 8.79, 7.81], [8.35, 8.95, 4.18], [3.32, 2.48, 2.41], [7.45, 2.55, 0.03], [0.58, 5.48, 4.51], [11.12, 8.09, 2.34], [8.83, 5.18, 5.71], [1.74, 2.99, 10.91], [4.72, 2.59, 8.5], [3.61, 7.05, 2.56], [1.3, 6.41, 11.63], [10.42, 11.32, 6.79]], "O": [[11.11, 2.74, 10.61], [3.61, 6.92, 0.23], [6.11, 6.65, 10.39], [10.87, 10.91, 11.63], [4.72, 2.53, 4.16], [6.53, 3.48, 9.69], [5.92, 9.63, 9.1], [10.38, 10.24, 3.31], [10.22, 1.52, 8.34], [6.44, 0.17, 0.53], [2.83, 1.11, 0.69], [2.86, 7.46, 8.83], [0.11, 11.22, 8.64], [5.91, 7.29, 7.25], [8.63, 3.91, 7.62], [1.29, 2.31, 7.9], [7.47, 4.9, 0.53], [5.91, 1.23, 6.64], [3.32, 1.35, 9.87], [1.08, 7.05, 6.27], [2.11, 3.72, 5.23], [8.27, 1.88, 2.29], [0.99, 0.71, 10.58], [8.76, 8.77, 10.1], [4.89, 4.57, 7.31], [1.41, 10.23, 2.7], [3.88, 9.41, 6.06], [8.9, 0.89, 11.03], [9.03, 6.76, 7.52], [7.34, 3.74, 4.54], [5.84, 0.68, 9.7], [3.9, 6.63, 4.87], [11.6, 1.26, 5.35], [3.02, 10.51, 8.89], [11.11, 0.93, 2.53], [11.08, 5.19, 6.54], [6.6, 9.62, 5.8], [8.44, 11.13, 8.26], [6.95, 6.87, 4.63], [10.81, 7.33, 0.12], [2.92, 0.54, 6.82], [11.48, 8.57, 8.07], [10.23, 4.56, 3.85], [2.01, 0.91, 3.96], [5.09, 2.53, 0.45], [5.18, 5.3, 2.46], [8.7, 1.04, 5.6], [4.79, 9.04, 3.12], [1.19, 6.73, 2.46], [9.57, 9.16, 6.2], [8.71, 7.49, 2.24], [4.79, 0.05, 2.92], [2.46, 4.25, 0.9], [7.45, 10.75, 2.89], [6.67, 9.14, 0.4], [10.56, 7.25, 4.56], [3.53, 4.24, 9.82], [0.84, 5.08, 9.64], [1.45, 8.78, 11.31], [0.72, 10.48, 5.53], [4.15, 10.57, 0.17]], "Zr": [[5.35, 7.98, 5.54], [5.77, 10.38, 1.78], [10.8, 7.43, 6.6], [10.78, 0.83, 10.18], [1.68, 1.87, 5.83]]}}, "density": {"method": "The volume that VASP's r²SCAN+rVV10 gave after the learned potential's quench.", "known_error": "It was 4% from the measured density (root mean square) in 45 oxide glasses and dense films.", "g_per_cm3": 6.19}, "thermal_conductivity": {"method": "Calculated by the harmonic theory of Allen and Feldman, in r²SCAN+rVV10 without spin, by our plane-wave PAW DFT code. That relaxed the cell's atoms again at its volume, to 0.003 eV/Å, and found its force constants by perturbation theory, at 500 eV and Γ. They were interpolated to 4×4×4 wavevectors, with the long-ranged forces of the Born charges. A mode's diffusivity sums its couplings to the others by the heat flux, and we gave that sum's delta function a Gaussian's standard deviation of 0.86 meV, which is four spacings of the lower half of the modes. The modes have Bose–Einstein statistics, and the structure is frozen at every temperature. Anharmonicity, the long free paths of sound waves, any electrons' heat and a film's interfaces are left out.", "known_error": "It usually reads low, and it failed its check on films. For about 55 bulk oxide glasses at room temperature, it gave a median 0.8 of the measured value, and 0.65 to 1.1 for eight in ten. About a quarter of those were measured as diffusivities, which we multiplied by our own heat capacities. For 19 oxide and nitride films the median was 0.8 too, but that range was 0.5 to 1.6, and it predicted the changes between one laboratory's films no better than assuming none. In–Zn and In–Ga–Zn oxides read 0.45 to 0.75, and no oxide of Hf or Zr could be checked. Other temperatures are nearly unchecked, and the cold values can be much lower still, as Si₃N₄'s was at 100 K.", "at_300_k_w_per_m_k": 0.701, "along_x_y_and_z_at_300_k_w_per_m_k": [0.705, 0.708, 0.691], "by_temperature_w_per_m_k": {"100 K": 0.408, "150 K": 0.533, "200 K": 0.614, "250 K": 0.667, "300 K": 0.701, "400 K": 0.741, "500 K": 0.762, "600 K": 0.775}}, "dielectric_response": {"method": "Perturbation theory in r²SCAN+rVV10 by our DFT code, on a shifted 2×2×2 mesh, with the ions' part from the harmonic modes at Γ. One soft mode can dominate that part in a cell.", "known_error": "These weren't themselves checked against measurements. In 356 oxide cells both constants were a median 2% above those of a method in VASP, whose static constant erred by about 25% against measured oxides. That one was 1.6 to 1.8 times too high for five of nine films with much La or Zr, and only 0.4 to 0.6 of the four highest measured constants, those of Nb₂O₅, SrTa₂O₆, LaLuO₃ and a bismuth borate.", "electronic_dielectric_constant": 4.21, "static_dielectric_constant": 24.8, "mean_born_charges_e": {"Hf": 4.59, "La": 4.07, "O": -2.61, "Zr": 4.7}}, "notes_on_the_results": {"remarks": ["2 of the 6 melts showed Bragg peaks at first, and ended amorphous only when cooled again, faster."]}, "run_times": ["r²SCAN+rVV10 relaxation, perturbation theory with a field and Allen–Feldman sums in our DFT code (99 atoms): 824 s on 16 vCPUs (AMD EPYC)."]}